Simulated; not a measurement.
{"formula": "TlFeI3", "space_group": "Pnma", "property": "effective masses", "method": {"name": "r²SCAN+U+rVV10 without spin–orbit coupling or phonons, as the bare bands' conductivity masses, averaged over each edge's carriers at 300 K", "program": "The DFT code and BoltzTraP2 26.3.1"}, "notes": ["A carrier's mass is the harmonic mean over directions.", "The distance to the next band is the least at one k-point, among the states within 0.1 eV of the edge.", "Spin–orbit coupling on its heavy atoms can change the masses markedly.", "The moments are held in their order, which a real crystal may have lost at 300 K. Another order, even of nearly the same energy, can halve or double a heavy mass.", "These masses can depend strongly on the U, and with the same U two codes differed by a quarter in one of our tests. Real carriers in such a crystal may hop as small polarons, which are left out.", "Coordinates of k are in the reciprocal axes of the conventional cell.", "The remaining notes are on the crystal's structure and ground state.", "In our tests on five chlorides and bromides, the gap in r²SCAN with a U was up to 1.5 eV too narrow.", "With spin–orbit coupling a gap in r²SCAN+U+rVV10 is usually too narrow, so it needn't be nearer the real one than the gap without.", "r²SCAN+U+rVV10 can choose the wrong magnetic order, or give one to a crystal that really has none."], "caution": "Some of these results are doubtful; see the notes after them.", "structure": {"cell": {"a": 9.966, "b": 4.266, "c": 15.858}, "sites": [["Tl", "4c", 0.0512, 0.25, 0.1715], ["Fe", "4c", 0.3392, 0.25, 0.947], ["I", "4c", 0.223, 0.25, 0.7895], ["I", "4c", 0.3286, 0.25, 0.507], ["I", "4c", 0.4767, 0.25, 0.104]], "relaxed_in": "r²SCAN+U+rVV10 (U = 2.5 eV on Fe)", "starting_structure": "a measured one from the Crystallography Open Database"}, "values": {"electron_mass_mₑ": 3.9, "electron_masses_by_direction_mₑ": {"along b": 2.2, "along a": 5.0, "along c": 8.4}, "electron_density_of_states_mass_mₑ": 4.6, "effective_density_of_conduction_states_at_300_K_per_cm3": 2.5e+20, "conduction_bottom_at": "near k = (0, 0.45, 0)", "distance_to_the_next_conduction_band_of_its_spin_eV": 0.0, "hole_mass_mₑ": 0.94, "hole_masses_by_direction_mₑ": {"along b": 0.62, "along a": 0.89, "along c": 2.2}, "hole_density_of_states_mass_mₑ": 1.3, "effective_density_of_valence_states_at_300_K_per_cm3": 3.9e+19, "valence_top_at": "near k = (0.11, 0, 0.17)", "distance_to_the_next_valence_band_of_its_spin_eV": 0.0}, "ground_state": {"method": "r²SCAN+U+rVV10", "program": "dft", "energy_above_hull_meV_per_atom": 0, "magnetic_order": "antiferromagnetic"}, "notes_on_the_results": {"notes": ["HSE06 puts the conduction bottom at zone-boundary point k = (0, 0.5, 0.5), so the electrons' masses may differ from these.", "HSE06 puts the valence top near k = (0.11, 0, 0), so the holes' masses may differ from these.", "The remaining notes are on the crystal's structure and ground state.", "The ground state's band edges weren't searched for again with spin–orbit coupling, so its gap with that may be too wide."], "on_the_method": {"known_error": "We have no test on magnets or on bands as narrow as its electrons', whose masses depend strongly on the functional and the U, and whose real carriers often hop as small polarons."}}, "run_times": {"this_property": ["r²SCAN+U+rVV10 single point with band energies, 7 runs (20 atoms, 60 k-points, spin-polarised): from 25 s (bands at 1 k-point) to 3.3 min (bands at 320 k-points) on 16 vCPUs (AMD EPYC), summing to 14 min.", "BoltzTraP2, band interpolation and Boltzmann transport (20 atoms, 28 bands, 709 irreducible k-points): 24 s on 4 vCPUs (AMD EPYC).", "Together these used 3.7 vCPU-hours."]}}